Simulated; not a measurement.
{"formula": "YBiO2S", "space_group": "P2_1/m", "property": "relaxed structure and formation energy", "method": {"name": "r²SCAN", "program": "dft", "known_error": "On oxides and halides in our tests, it missed measured formation enthalpies by 0.07 eV per atom and volumes by 1% on average. Its competing phases and elements may have used any of our builds. Put on one zero, their energies agreed within 0.13 meV per atom in nine of ten, but about one magnetic run in fifty ended in another state."}, "notes": ["A learned potential took the relaxation's first steps, and DFT finished it. No distortion of lower symmetry was looked for, except any that an order of spins or orbitals brings, so the crystal may be unstable against one.", "The values with spin–orbit coupling rest on a further run, with no atom moved. All the others leave it out. In our tests on four compounds of Pb, formation energies lay 0.12 eV per atom below measured enthalpies on average without the coupling, and 0.03 below with it.", "The hull is built from a list of measured and predicted phases of these elements, in the same method. Most of those were relaxed by a learned potential and then loosely by DFT, which in a few left the potential's cell as it was.", "In our tests the cohesive energies of 22 transition metals missed by 0.4 eV per atom on average, and a compound carries its elements' errors in proportion.", "Without spin–orbit coupling, which lowers free atoms of Tl, Pb, Bi and Po, the cohesive energy is too high.", "A label such as O1 counts that element's sites, in the structure's order.", "Our list of phases has no other structure of this formula, so none was compared.", "Without spin–orbit coupling, the gap in r²SCAN of a compound of Pb, Bi or Po can be far wider than the real one, as it is in PbTe and Bi₂Te₃.", "With spin–orbit coupling a gap in r²SCAN is usually too narrow, so it needn't be nearer the real one than the gap without."], "values": {"formation_energy_eV_per_atom": -2.257, "energy_above_hull_meV_per_atom": 50, "cohesive_energy_eV_per_atom": 5.26, "band_gap_eV": 2.5, "gap_is_direct": false, "least_direct_gap_eV": 3.09, "density_g_per_cm3": 6.54, "volume_Å3_per_atom": 18.39, "magnetic_order": "none", "formation_energy_with_spin_orbit_eV_per_atom": -2.168, "band_gap_with_spin_orbit_eV": 2.23, "least_direct_gap_with_spin_orbit_eV": 2.6, "dimensions_of_bonding": 3, "is_polar": false, "nearest_neighbours_Å": {"Bi–O": 2.19, "Y–O": 2.26, "Y–S": 2.75}, "neighbours": {"Y": "4 O (2 at 2.26, 1 at 2.30 and 1 at 2.37 Å) and 3 S (1 at 2.75 and 2 at 2.97 Å)", "Bi": "4 O (1 at 2.19 and 3 at 2.29 Å) and 3 S (2 at 3.20 and 1 at 3.25 Å)", "O1": "1 Bi at 2.19 Å and 3 Y (2 at 2.26 and 1 at 2.30 Å)", "O2": "3 Bi at 2.29 Å and 1 Y at 2.37 Å", "S": "3 Y (1 at 2.75 and 2 at 2.97 Å) and 3 Bi (2 at 3.20 and 1 at 3.25 Å)"}, "shortest_distances_of_other_pairs_Å": {"Y–Y": 3.56, "Y–Bi": 3.64, "Bi–Bi": 3.7}, "lowest_mixture_of_other_formulas": [{"formula": "Y2O3", "space_group": "Ia-3", "share_of_atoms": 0.5, "formation_energy_eV_per_atom": -3.871, "structure_is_from": "the Materials Project"}, {"formula": "Bi2OS2", "space_group": "P4/nmm", "share_of_atoms": 0.5, "formation_energy_eV_per_atom": -0.743, "structure_is_from": "the Materials Project"}], "energy_above_that_mixture_meV_per_atom": 50}, "structure": {"cell": {"a": 6.327, "b": 3.95, "c": 7.644, "beta": 105.76}, "sites": [["Y", "2e", 0.1957, 0.25, 0.4294], ["Bi", "2e", 0.1942, 0.25, 0.9095], ["O", "2e", 0.982, 0.25, 0.6301], ["O", "2e", 0.9947, 0.25, 0.119], ["S", "2e", 0.5609, 0.25, 0.3005]], "relaxed_in": "r²SCAN", "before_relaxation": {"source": "a calculated one from the Alexandria database", "space_group": "P2_1/m", "cell": {"a": 6.363, "b": 4, "c": 7.669, "beta": 105.87}, "sites": [["Y", "2e", 0.1951, 0.25, 0.4293], ["Bi", "2e", 0.1967, 0.25, 0.9113], ["O", "2e", 0.979, 0.25, 0.6278], ["O", "2e", 0.9934, 0.25, 0.1196], ["S", "2e", 0.5581, 0.25, 0.2962]]}}, "notes_on_the_results": {"notes": ["Through its 4 O and 3 S, Y shares a face with 1 Bi, edges with 6 Y and 3 Bi, and corners with 6 Bi. Through its 4 O and 3 S, Bi shares a face with 1 Y, edges with 3 Y and 6 Bi, and corners with 6 Y.", "The formation energy is relative to hcp Y (ferromagnetic in r²SCAN, unlike the real metal; the moments lower that metal by about 40 meV per Y atom), rhombohedral Bi, O₂ molecules and orthorhombic S₈.", "No moments survive from a start with parallel spins.", "The band gap is indirect, from the zone-boundary point k = (0, 0, 0.5) to a point near k = (0.48, 0.38, −0.54). The least direct gap lies at the zone-boundary point k = (0, 0, 0.5). Here k is in the reciprocal axes of the conventional cell."]}, "run_times": {"relaxation_and_ground_state": ["The learned potential PET-MAD, first guess at the structure, which DFT may not use (10 atoms): 17 s on 4 vCPUs (AMD EPYC).", "r²SCAN single point, 3 runs (10 atoms): from 6 s (36 k-points) to 13 s (200 k-points) on 4 vCPUs (AMD EPYC), summing to 28 s.", "r²SCAN relaxation (10 atoms, 50 k-points, 5 steps): 12 s on 4 vCPUs (AMD EPYC).", "r²SCAN single point with band energies (10 atoms, 50 k-points, bands at 121 k-points): 9 s on 16 vCPUs (AMD EPYC).", "r²SCAN single point with band energies (10 atoms, 50 k-points, bands at 39 k-points): 9 s on 4 vCPUs (AMD EPYC).", "r²SCAN+SOC single point with band energies, 2 runs (10 atoms, 36 k-points): 8 s (bands at 15 k-points) and 14 s (with a search for the band edges over many further k-points) on 16 vCPUs (AMD EPYC).", "Together these used 13 vCPU-minutes."]}}